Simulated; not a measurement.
{"formula": "C12H12CuN2O6", "space_group": "Cc", "property": "relaxed structure and formation energy", "method": {"name": "r²SCAN+rVV10", "program": "dft", "known_error": "On molecular and organic crystals with hydrogen in our tests, none with a Hubbard U, it put 14 formation energies 0.1 eV per atom below their measured enthalpies, and made volumes 5% too small, on average. Its competing phases and elements may have used one too. Put on one zero, their energies agreed within 0.13 meV per atom in nine of ten, but about one magnetic run in fifty ended in another state."}, "notes": ["The hull is built from a list of measured and predicted phases of these elements, in the same method. Most of those were relaxed by a learned potential and then loosely by DFT, which in a few left the potential's cell as it was.", "In our tests the cohesive energies of 22 transition metals missed by 0.4 eV per atom on average, and a compound carries its elements' errors in proportion.", "The formation energy leaves out zero-point energy, which matters with so much hydrogen.", "An organic compound can lie far above the hull and still keep, since its bonds change only over high barriers.", "The groups are judged by their atoms' distances, and leave out bonds to metals.", "A label such as N1 counts that element's sites, in the structure's order.", "The formation energy is relative to N₂ molecules, H₂ molecules, fcc Cu, graphite and O₂ molecules.", "Our list of phases has no other structure of this formula, so none was compared.", "r²SCAN binds monovalent Cu in oxides too weakly against divalent Cu and the metal, by about 0.1 eV for each Cu atom in our test against measurement. So it makes Cu₂O unstable against CuO and Cu, though the real one is stable.", "Without a U, the gap in r²SCAN+rVV10 of a compound with moments on an open d shell can be several times too narrow.", "r²SCAN+rVV10 can choose the wrong magnetic order, or give one to a crystal that really has none."], "caution": "Some of these results are doubtful; see the notes after them.", "values": {"formation_energy_eV_per_atom": -0.407, "energy_above_hull_meV_per_atom": 203, "cohesive_energy_eV_per_atom": 4.99, "band_gap_eV": 1.85, "gap_is_direct": false, "least_direct_gap_eV": 1.9, "density_g_per_cm3": 1.78, "volume_Å3_per_atom": 9.73, "magnetic_order": "antiferromagnetic", "kind_of_order_is_decided_in_this_method": false, "net_moment_μB_per_formula_unit": 0.0, "covalent_groups_of_non_metals_per_formula_unit": {"C6H4NO2": 2, "H2O": 2}, "dimensions_of_bonding": 3, "is_polar": true, "nearest_neighbours_Å": {"H–O": 0.96, "H–C": 1.08, "C–O": 1.24, "N–C": 1.34, "C–C": 1.38, "Cu–O": 1.96}, "neighbours": {"N1 and N2": "2 C at 1.34 Å (119° apart) and 1 Cu at 2.00 to 2.01 Å", "H1, H3, H4, H6, H7, H10, H11 and H12": "1 C at 1.08 Å", "H2 and H9": "1 O at 0.98 Å, facing 1 O at 1.78 to 1.82 Å (O–H···O 177°)", "H5": "1 O at 0.96 Å, facing 1 O at 2.30 Å (O–H···O 156°)", "H8": "1 O at 0.99 Å, facing 1 O at 1.74 Å (O–H···O 178°)", "Cu": "3 O (1 at 1.96, 1 at 1.97 and 1 at 2.30 Å) and 2 N at 2.00 and 2.01 Å [CuO₃N₂ square pyramid]", "C1 and C3": "3 C at 1.39 to 1.50 Å", "C2, C7, C9 and C11": "1 H at 1.08 Å and 2 C at 1.38 to 1.39 Å (C–C–C 119°)", "C4, C5, C8 and C12": "1 H at 1.08 Å, 1 N at 1.34 Å and 1 C at 1.38 to 1.39 Å (N–C–C 122°)", "C6 and C10": "2 O at 1.24 to 1.28 Å (125 to 126° apart) and 1 C at 1.50 Å", "O1 and O2": "1 C at 1.27 to 1.28 Å and 1 Cu at 1.96 to 1.97 Å (C–O–Cu 115 to 126°)", "O3": "1 C at 1.25 Å and 1 Cu at 2.30 Å (C–O–Cu 130°)", "O4": "1 C at 1.24 Å", "O5 and O6": "2 H at 0.96 to 0.99 Å (105° apart)"}, "lowest_mixture_of_other_formulas": [{"formula": "(NH4)4(CO3)(HCO3)2·H2O", "space_group": "Fmm2", "share_of_atoms": 0.561, "formation_energy_eV_per_atom": -0.915, "structure_is_from": "the Materials Project"}, {"formula": "C", "share_of_atoms": 0.318}, {"formula": "H2O", "space_group": "R-3", "share_of_atoms": 0.091, "formation_energy_eV_per_atom": -1.067, "structure_is_from": "the Materials Project"}, {"formula": "Cu", "share_of_atoms": 0.03}], "energy_above_that_mixture_meV_per_atom": 203}, "structure": {"cell": {"a": 4.819, "b": 25.179, "c": 10.649, "beta": 96.13}, "sites": [["N", "4a", 0, 0.0564, 0], ["N", "4a", 0.1851, 0.3246, 0.2805], ["H", "4a", 0.0426, 0.463, 0.7205], ["H", "4a", 0.2049, 0.3669, 0.784], ["H", "4a", 0.1995, 0.4983, 0.4351], ["H", "4a", 0.2347, 0.2755, 0.8062], ["H", "4a", 0.2943, 0.1363, 0.5688], ["H", "4a", 0.2994, 0.2522, 0.0278], ["H", "4a", 0.3233, 0.105, 0.0742], ["H", "4a", 0.422, 0.1362, 0.4413], ["H", "4a", 0.4071, 0.3731, 0.9067], ["H", "4a", 0.3855, 0.4303, 0.0806], ["H", "4a", 0.405, 0.1908, 0.9094], ["H", "4a", 0.4477, 0.335, 0.1427], ["Cu", "4a", 0.3384, 0.3859, 0.3845], ["C", "4a", 0.0059, 0.2314, 0.1588], ["C", "4a", 0.2079, 0.263, 0.1124], ["C", "4a", 0.2304, 0.0223, 0.662], ["C", "4a", 0.232, 0.0659, 0.0785], ["C", "4a", 0.2916, 0.3093, 0.1756], ["C", "4a", 0.3525, 0.0666, 0.7452], ["C", "4a", 0.354, 0.0276, 0.1599], ["C", "4a", 0.3825, 0.4919, 0.5011], ["C", "4a", 0.3954, 0.2523, 0.7681], ["C", "4a", 0.3984, 0.3179, 0.59], ["C", "4a", 0.4892, 0.4683, 0.0815], ["C", "4a", 0.4902, 0.2057, 0.8262], ["O", "4a", 0.0212, 0.1699, 0.9937], ["O", "4a", 0.1073, 0.4392, 0.2882], ["O", "4a", 0.2029, 0.1057, 0.7632], ["O", "4a", 0.1987, 0.3426, 0.6268], ["O", "4a", 0.2169, 0.3812, 0.8698], ["O", "4a", 0.2513, 0.145, 0.4806]], "relaxed_in": "r²SCAN+rVV10", "before_relaxation": {"source": "a measured one from the Crystallography Open Database", "space_group": "Cc", "cell": {"a": 4.958, "b": 25.079, "c": 10.988, "beta": 98.07}, "sites": [["N", "4a", 0, 0.0555, 0], ["N", "4a", 0.1915, 0.3253, 0.2746], ["H", "4a", 0.0172, 0.4658, 0.7082], ["H", "4a", 0.1937, 0.366, 0.7711], ["H", "4a", 0.2239, 0.5, 0.45], ["H", "4a", 0.2678, 0.2723, 0.7824], ["H", "4a", 0.278, 0.1193, 0.527], ["H", "4a", 0.2875, 0.2556, 0.0376], ["H", "4a", 0.3161, 0.0979, 0.0735], ["H", "4a", 0.3883, 0.1404, 0.4071], ["H", "4a", 0.3902, 0.3751, 0.8963], ["H", "4a", 0.3956, 0.435, 0.088], ["H", "4a", 0.4214, 0.1948, 0.8836], ["H", "4a", 0.4286, 0.3315, 0.1454], ["Cu", "4a", 0.3419, 0.3867, 0.3824], ["C", "4a", 0.0115, 0.2328, 0.1483], ["C", "4a", 0.2107, 0.2648, 0.1082], ["C", "4a", 0.2282, 0.023, 0.6642], ["C", "4a", 0.2319, 0.0644, 0.0759], ["C", "4a", 0.2939, 0.3102, 0.1732], ["C", "4a", 0.3509, 0.0661, 0.7505], ["C", "4a", 0.3526, 0.0265, 0.1576], ["C", "4a", 0.3833, 0.4928, 0.5046], ["C", "4a", 0.403, 0.2516, 0.753], ["C", "4a", 0.4068, 0.3172, 0.5782], ["C", "4a", 0.487, 0.4678, 0.0857], ["C", "4a", 0.4964, 0.2053, 0.8133], ["O", "4a", 0.0266, 0.1706, 0.9876], ["O", "4a", 0.1049, 0.4393, 0.2877], ["O", "4a", 0.2042, 0.103, 0.7784], ["O", "4a", 0.2103, 0.3414, 0.611], ["O", "4a", 0.2135, 0.3804, 0.8519], ["O", "4a", 0.2508, 0.1431, 0.459]]}}, "measured": ["Measured at 223 K: a = 4.958 Å, b = 25.079 Å, c = 10.988 Å and β = 98.07° (Lu and Babb, Chemical Communications, 2002; COD 7113996). The relaxed volume is 5.0% smaller. In the measured cell, the relaxed fractional coordinates put every atom but H within 0.24 Å of its measured place, and every H within 0.59 Å. A measured place of H is often rough, above all where it was found with X-rays, which hardly see H and put it too near the atom that it is bonded to."], "notes_on_the_results": {"notes": ["DFT reaches this structure both by itself and after a learned potential has taken the relaxation's first steps. No distortion of lower symmetry was looked for, except any that an order of spins or orbitals brings, so the crystal may be unstable against one.", "The lowest orders that were compared lie within 1 meV per magnetic atom of each other, so in this method the crystal would order only below about 10 K, if at all, unless other pairs of spins couple more strongly.", "Its volume ends 5% smaller than in the measured structure from which it began.", "The magnetic order is undecided, since the lowest states are too close to rank with confidence.", "The gap depends on the order: in r²SCAN+rVV10 and on the same k-points, another state, with a net moment of 1.0 μB per formula unit, has a gap that is 0.07 eV narrower.", "The band gap is indirect, from the zone-boundary point k = (0, 1, 0) to the zone-boundary point k = (0.5, 0.5, 0). The least direct gap lies at the zone-boundary point k = (0, 1, 0.5). Here k is in the reciprocal axes of the conventional cell."]}, "run_times": {"relaxation_and_ground_state": ["The learned potential PET-MAD, first guess at the structure, which DFT may not use (66 atoms): 33 s on 4 vCPUs (Intel Xeon).", "r²SCAN+rVV10 single point, 15 runs: from 12 s (66 atoms, 20 k-points, light settings) to 62 s (132 atoms, 12 k-points, spin-polarised, light settings) on 16 vCPUs (AMD EPYC), summing to 8.4 min.", "r²SCAN+rVV10 relaxation, 4 runs (66 atoms, spin-polarised): from 67 s (10 k-points, 9 steps) to 2.3 min (81 k-points, 2 steps) on 16 vCPUs (AMD EPYC), summing to 7.2 min.", "r²SCAN+rVV10 single point with band energies, 2 runs (66 atoms, 81 k-points, spin-polarised): 3.9 min (bands at 69 k-points) and 4.4 min (bands at 104 k-points) on 16 vCPUs (AMD EPYC).", "Together these used 6.4 vCPU-hours."]}}